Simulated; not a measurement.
{"formula": "Ba3MgSb2O9", "space_group": "P6_3/mmc", "property": "the electronic and static permittivities, Born charges and optical vibrations at Γ", "method": {"name": "the dielectric response, starting from the crystal as relaxed in PBE", "program": "our DFT code", "run_in": "PBE", "as_run": ["Our DFT code calculated the response to a field and the vibrations at Γ by perturbation theory in PBE, for the relaxed crystal."], "by_quantity": ["birefringence: PBE, of the electrons alone, at long wavelengths; in size", "refractive index: PBE, of the electrons alone, at long wavelengths"], "in_general": "Perturbation theory gives the electronic permittivity and, except in most magnets, the Born charges. Where it can't take the ground state's functional, another stands in. Harmonic vibrations give the ions' part. Against measurements, r²SCAN's electronic permittivity was typically 5% off (HSE06's 2%), at worst 31% high or 66% low, and the top frequency 3%. Across 120 crystals, r²SCAN's static permittivity was typically 4% off below 20, and 21% above. Our DFT code gives the electrons' response and force constants. A repeat uses VASP. Our own scripts take slopes where runs give only forces or Berry phases, impose symmetry and sum rules, find the modes, and apply Gonze and Lee's formulas."}, "notes": ["Our DFT code calculated the response to a field and the vibrations at Γ by perturbation theory in PBE, for the relaxed crystal."], "caution": "Some of these results are doubtful; see the notes after them.", "values": {"electronic_permittivity": 4.0, "static_permittivity": 23.1, "refractive_index": 1.999, "birefringence": 0.04, "lowest_optical_vibration_at_Γ_in_cm⁻¹": 9, "highest_vibration_at_Γ_without_the_longitudinal_shift_in_cm⁻¹": 725, "highest_vibration_at_Γ_with_the_longitudinal_shift_in_cm⁻¹": 725}, "structure": {"cell": {"a": 5.913, "c": 14.639}, "sites": [["Ba", "2b", 0, 0, 0.25], ["Ba", "4f", "1/3", "2/3", 0.0881], ["Mg", "2a", 0, 0, 0], ["Sb", "4f", "1/3", "2/3", 0.6513], ["O", "6h", 0.5175, 0.035, 0.25], ["O", "12k", 0.1689, 0.3378, 0.5836]], "relaxed_in": "PBE", "starting_structure": "a measured one from the Crystallography Open Database"}, "notes_on_the_results": {"notes": ["Electronic permittivity ε∞, with the ions held: 3.94 in the plane of a and b and 4.10 along c, with a mean of 4.00. Well below the gap and above the vibrations, the mean gives a refractive index of 1.999, and the birefringence is 0.040, with the higher index for a field along c.", "Born charges in e, as means over directions: Ba1 +2.72 (principal values +2.42, +2.87 and +2.87), Ba2 +2.85, Mg +2.64, Sb +3.91 (principal values +3.58, +3.58 and +4.57), O1 −2.04 (principal values −2.38, −2.07 and −1.68), O2 −2.13 (principal values −2.68, −1.86 and −1.84).", "Static permittivity, with the ions free and the cell held: 20.7 in the plane of a and b and 27.8 along c, with a mean of 23.1. Of the 19.1 that the ions add to the mean, 6.14 comes from the vibration at 106 cm⁻¹ (kinetic energy 56% Ba, 23% O and 19% Sb), 5.61 from that at 82 cm⁻¹ (49% Ba, 26% Sb and 23% O) and 2.22 from that at 94 cm⁻¹ (90% Ba). The polar vibrations' mean frequency, weighted by what each adds and taken over inverse squares, is 106 cm⁻¹.", "Optical vibrations at Γ, without the longitudinal shift, run from 9 to 725 cm⁻¹, and number 87. The lowest one's kinetic energy is 100% O, and the highest one's 94% O. With the field that a long polar wave brings, the polar vibrations reach 704 cm⁻¹ at most, so the highest frequency is still the 725 of one that isn't polar.", "The lowest frequency is too near zero to tell whether the crystal would distort, since for such a vibration a real one under 20 cm⁻¹ can't be told from an imaginary one."], "on_the_method": {"caveats": ["The lowest frequency is too near zero to tell whether the crystal would distort, since for such a vibration a real one under 20 cm⁻¹ can't be told from an imaginary one."]}}, "run_times": {"this_calculation": ["Our DFT code, PBE DFPT Γ-point phonons, permittivity and Born charges with their ground state (30 atoms, 50 k-points, 72-point k-mesh for the field's response in a reduced basis): 8.6 min on 16 vCPUs (Intel Xeon)."]}}